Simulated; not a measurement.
{"material": "amorphous SiO₂/largely crystalline HfO₂ with an oxide layer of In, at 3.6×10¹⁴ cations/cm²", "family": "thinner and thicker dipole layers between amorphous silica and largely crystalline hafnia", "design": {"dopant": "In", "codopant": null, "share": 50, "cations": 4}, "added_cations_1e14_per_cm2": {"In": 3.63}, "method": "Learned potentials made this structure. NEP89 quenched the two films, and PET-MAD relaxed them, and then, with every mass set to 25 u, melted the middle of the stack at 5000 K, held it at 3200 K for 4.5 ps, cooled it to 1400 K in 9 ps and then to 100 K, and relaxed it. r²SCAN at 500 eV (PAW, Γ point, dipole correction) then relaxed it for up to 12 steps, towards 0.12 eV/Å. Atoms tagged 0 stayed where the potentials put them, and those tagged 2 moved as one body. The undoped stacks' and crystalline oxides' values were calculated beforehand in the DFT code, with the same PAW files. A threshold shift is the vacuum step of a blank, which is the same stack with a layer of HfO₂, less this stack's. The blank's layer has as many cations as this one. What HSE06 adds to the blank is taken from a blank with eight. No cell was tested for whether bonds still join the silica to the hafnia.", "check_against_measurements": "At this dose the method failed its check. With La, Al and Y, mean shifts from the blank were 0.165 V off, where predicting no shift gives 0.166, though the three came out in the measured order. From the stack with no layer, which wasn't the check's zero, they were 0.05 V off. The measured values were interpolated or scaled from other doses, and the other elements and quantities are unchecked at this one. No measured shift was compared for In.", "limits": "There is no silicon channel, gate metal or fixed charge, and the layer was put at the interface by hand. The potentials have no explicit long-range electrostatics. PET-MAD's energies favour large dipoles more than r²SCAN's do, so it probably exaggerates differences between layers. The slab's free faces can set its gap. The melt's height is fixed by an assumed volume for each oxide, which the added thickness mostly repeats.", "note": "This is one small glass. Its step scatters from glass to glass by 0.6 to 1.2 V, depending on the layer, so only the mean of many is a prediction. A state's shares are as the DFT code divides it among the atoms, and another division would give other shares.", "zero_of_the_shifts": "The blank only adds HfO₂ to HfO₂, which should shift nothing, yet its vacuum step lies 0.21 ± 0.05 V from that of the stack with no layer, for an unknown cause. So the zero of these shifts is unsure by about that much, and those from the blank were mostly more negative than the measured ones. This layer's mean shift is negative from the blank and positive from the stack with no layer, so the calculation doesn't show which way it moves a threshold.", "threshold_shift_of_all_cells_V": {"mean": -0.152, "standard_error": 0.062, "cells": 127, "mean_from_the_stack_with_no_layer": 0.06}, "r2SCAN": {"vacuum_step_hafnia_less_silica_eV": -1.282, "slab_gap_eV": 3.252, "highest_filled_state_shares": {"Si": 0.0, "O": 0.95, "Hf": 0.05, "In": 0.0}, "lowest_empty_state_shares": {"Si": 0.01, "O": 0.49, "Hf": 0.21, "In": 0.3}, "threshold_shift_V": -0.074, "largest_force_left_eV_per_angstrom": 0.093, "dopants": {"In": {"effective_coordination_number": 4.4, "oxygen_bond_angstrom": 2.125, "share_of_its_oxygens_on_Si": 0.35, "share_of_its_oxygens_on_Hf": 0.65}}, "Si_O_Si_bridges": 41, "oxygens_on_one_Si": 14, "O_O_bonds": 0}, "structure_from_the_learned_potentials": {"cell_angstrom": [10.5, 10.5, 28.0], "elements": "Si Si O O O O Si Si O Si Si Si O O Si O O O O O Si Si Si O Si Si O O Si Si O Si O O O O O Si Si O O O O O O O O O O O Si O Si O O O Si O O O Si O O O O O O O O Si Si O O O O O O O O Hf Hf O Hf Hf O O Hf O O Hf Hf O O O Hf O O O O O O O Hf O O Hf Hf Hf Hf O O Hf Hf O O O Hf Hf O O O O O O Hf O O Hf Hf O O O O Hf O O Hf O O O Hf O Hf O In O O O In In O O In O", "tags": "0101000101110111110101010110000011101111000110111011010110100001100110101222221122222221122112121212111111122221122122211121221212122111112211111111111111", "positions_angstrom": [[0.085, 1.847, 6.408], [1.039, 8.136, 9.431], [5.733, 1.923, 9.071], [3.649, 1.052, 12.442], [9.48, 2.924, 5.777], [9.494, 8.159, 6.348], [8.336, 3.964, 6.404], [0.514, 9.359, 12.215], [6.788, 7.422, 6.118], [2.161, 1.284, 12.912], [6.761, 1.486, 10.303], [2.516, 2.162, 15.976], [6.843, 3.628, 5.829], [3.799, 6.009, 11.01], [4.738, 7.314, 11.23], [1.227, 2.089, 11.859], [6.205, 6.829, 11.706], [9.571, 10.112, 11.984], [8.656, 5.58, 6.299], [7.441, 8.857, 13.078], [0.212, 9.227, 6.699], [0.478, 3.491, 11.488], [4.4, 2.756, 8.676], [9.993, 3.882, 12.707], [8.275, 7.118, 6.78], [8.833, 7.067, 9.811], [1.226, 8.996, 10.791], [4.267, 8.167, 5.337], [3.259, 9.254, 6.087], [3.869, 7.798, 8.455], [1.657, 8.867, 5.976], [5.261, 3.991, 6.09], [4.137, 3.851, 12.39], [8.376, 5.793, 10.687], [5.724, 6.948, 15.018], [4.216, 2.88, 5.465], [7.012, 1.268, 16.408], [7.383, 0.41, 15.02], [7.392, 5.782, 11.978], [3.649, 3.488, 9.891], [1.594, 2.156, 5.859], [10.28, 0.24, 6.212], [2.362, 7.375, 8.883], [4.823, 7.994, 9.742], [1.393, 10.366, 13.139], [8.092, 7.309, 8.4], [8.243, 1.766, 9.713], [7.859, 9.48, 15.655], [6.055, 2.051, 11.666], [3.715, 9.208, 7.657], [5.651, 3.326, 12.614], [8.403, 8.361, 10.627], [5.203, 6.975, 6.016], [6.758, 4.329, 12.032], [8.313, 3.641, 7.984], [6.918, 10.434, 11.01], [8.109, 9.458, 11.736], [0.012, 2.103, 8.01], [10.43, 6.97, 9.616], [4.516, 6.73, 7.456], [3.172, 1.799, 6.136], [5.078, 5.465, 5.39], [3.427, 1.845, 7.747], [1.714, 4.544, 11.34], [10.145, 3.441, 10.093], [3.462, 0.288, 5.58], [4.916, 3.97, 7.702], [9.836, 3.383, 15.84], [5.982, 0.355, 14.278], [9.313, 2.744, 8.878], [3.309, 4.479, 11.142], [0.502, 9.185, 8.318], [2.829, 6.038, 18.975], [4.305, 4.283, 20.85], [1.829, 2.527, 22.608], [4.638, 6.032, 22.662], [9.888, 2.525, 22.663], [1.829, 6.03, 22.609], [2.986, 9.842, 18.971], [9.408, 3.994, 17.829], [3.195, 9.529, 21.135], [7.078, 9.531, 22.607], [5.783, 7.778, 22.237], [0.531, 4.275, 22.238], [4.305, 0.78, 20.851], [1.777, 7.78, 20.65], [0.53, 7.776, 22.237], [4.893, 4.539, 17.013], [8.139, 6.049, 13.427], [0.534, 0.776, 22.238], [8.446, 9.528, 21.135], [2.061, 2.009, 14.409], [0.403, 2.786, 18.615], [9.558, 0.777, 20.85], [2.361, 7.926, 18.338], [7.028, 7.776, 20.65], [0.412, 8.017, 13.084], [1.829, 9.528, 22.608], [8.315, 5.443, 18.903], [7.079, 6.031, 22.61], [4.051, 1.643, 16.37], [7.495, 7.65, 17.168], [6.498, 4.524, 18.662], [4.391, 8.047, 17.726], [3.084, 2.446, 19.052], [1.918, 4.214, 18.432], [9.253, 8.852, 17.233], [3.194, 6.032, 21.135], [5.78, 0.778, 22.238], [4.637, 9.528, 22.662], [7.075, 2.528, 22.607], [4.218, 0.947, 18.34], [7.499, 7.606, 14.793], [9.888, 6.026, 22.66], [1.778, 4.279, 20.652], [5.841, 3.183, 14.203], [8.444, 2.526, 21.136], [8.445, 6.027, 21.135], [4.635, 2.532, 22.663], [8.153, 9.446, 18.991], [5.68, 6.214, 18.99], [2.313, 7.349, 16.339], [9.555, 4.274, 20.851], [8.296, 2.606, 19.051], [3.195, 2.531, 21.135], [7.027, 0.778, 20.651], [9.371, 0.498, 17.492], [5.78, 4.28, 22.239], [9.736, 4.8, 14.413], [7.025, 4.28, 20.652], [7.431, 4.009, 16.871], [1.778, 0.781, 20.65], [9.556, 7.778, 20.848], [6.263, 8.077, 18.627], [5.751, 10.161, 18.496], [0.932, 5.612, 14.463], [7.447, 0.885, 18.423], [5.771, 2.33, 18.391], [4.306, 7.78, 20.849], [9.888, 9.526, 22.662], [5.827, 2.982, 16.145], [0.511, 8.902, 18.326], [0.754, 7.542, 14.967], [2.34, 3.639, 16.535], [0.747, 0.671, 18.705], [4.22, 8.419, 12.265], [0.387, 5.299, 17.865], [9.383, 6.923, 15.549], [5.138, 10.182, 12.604], [4.342, 6.438, 16.421], [8.643, 1.126, 14.325], [1.553, 1.05, 16.713], [10.249, 1.065, 15.558], [0.032, 9.33, 15.687]]}, "structure_after_r2SCAN": {"cell_angstrom": [10.5, 10.5, 28.0], "elements": "Si Si O O O O Si Si O Si Si Si O O Si O O O O O Si Si Si O Si Si O O Si Si O Si O O O O O Si Si O O O O O O O O O O O Si O Si O O O Si O O O Si O O O O O O O O Si Si O O O O O O O O Hf Hf O Hf Hf O O Hf O O Hf Hf O O O Hf O O O O O O O Hf O O Hf Hf Hf Hf O O Hf Hf O O O Hf Hf O O O O O O Hf O O Hf Hf O O O O Hf O O Hf O O O Hf O Hf O In O O O In In O O In O", "tags": "0101000101110111110101010110000011101111000110111011010110100001100110101222221122222221122112121212111111122221122122211121221212122111112211111111111111", "positions_angstrom": [[0.085, 1.847, 6.408], [1.054, 8.156, 9.428], [5.733, 1.923, 9.071], [3.573, 1.035, 12.103], [9.48, 2.924, 5.777], [9.494, 8.159, 6.348], [8.336, 3.964, 6.404], [0.447, 9.5, 12.093], [6.788, 7.422, 6.118], [2.145, 1.352, 12.698], [6.77, 1.502, 10.27], [2.43, 2.347, 15.71], [6.843, 3.628, 5.829], [3.833, 6.009, 10.979], [4.711, 7.346, 11.204], [1.183, 2.129, 11.651], [6.21, 6.959, 11.66], [9.528, 10.281, 11.828], [8.656, 5.58, 6.299], [7.431, 8.962, 12.995], [0.212, 9.227, 6.699], [0.459, 3.558, 11.394], [4.4, 2.756, 8.676], [9.964, 3.902, 12.618], [8.275, 7.118, 6.78], [8.857, 7.108, 9.802], [1.246, 9.091, 10.735], [4.267, 8.167, 5.337], [3.259, 9.254, 6.087], [3.869, 7.798, 8.455], [1.657, 8.867, 5.976], [5.261, 3.991, 6.09], [4.081, 3.834, 12.351], [8.396, 5.855, 10.697], [5.556, 7.1, 14.797], [4.216, 2.88, 5.465], [6.902, 1.465, 16.19], [7.231, 0.553, 14.832], [7.328, 5.844, 11.906], [3.631, 3.508, 9.861], [1.594, 2.156, 5.859], [10.28, 0.24, 6.212], [2.362, 7.375, 8.883], [4.816, 8.034, 9.729], [1.329, 10.479, 13.047], [8.092, 7.309, 8.4], [8.264, 1.769, 9.714], [7.706, 9.648, 15.525], [6.086, 2.073, 11.636], [3.715, 9.208, 7.657], [5.63, 3.385, 12.489], [8.443, 8.424, 10.582], [5.203, 6.975, 6.016], [6.622, 4.428, 11.792], [8.313, 3.641, 7.984], [6.867, 10.44, 10.904], [8.096, 9.541, 11.65], [0.012, 2.103, 8.01], [10.452, 6.991, 9.631], [4.516, 6.73, 7.456], [3.172, 1.799, 6.136], [5.078, 5.465, 5.39], [3.427, 1.845, 7.747], [1.695, 4.614, 11.292], [10.114, 3.559, 10.018], [3.462, 0.288, 5.58], [4.916, 3.97, 7.702], [9.719, 3.48, 15.666], [5.811, 0.422, 14.135], [9.313, 2.744, 8.878], [3.286, 4.502, 11.1], [0.502, 9.185, 8.318], [2.696, 6.231, 18.721], [4.154, 4.491, 20.599], [1.677, 2.736, 22.357], [4.486, 6.241, 22.411], [9.736, 2.734, 22.412], [1.677, 6.238, 22.358], [2.842, 10.062, 18.716], [9.279, 4.174, 17.634], [3.043, 9.738, 20.884], [6.926, 9.74, 22.356], [5.631, 7.987, 21.986], [0.38, 4.483, 21.986], [4.154, 0.989, 20.6], [1.626, 7.989, 20.398], [0.379, 7.984, 21.985], [4.767, 4.746, 16.817], [8.011, 6.057, 13.392], [0.382, 0.984, 21.987], [8.294, 9.737, 20.884], [2.147, 2.195, 14.119], [0.296, 2.978, 18.385], [9.406, 0.985, 20.599], [2.234, 8.128, 18.108], [6.876, 7.984, 20.398], [0.223, 8.148, 12.915], [1.677, 9.736, 22.357], [8.179, 5.667, 18.689], [6.928, 6.24, 22.358], [3.951, 1.839, 16.16], [7.302, 7.769, 16.932], [6.354, 4.772, 18.433], [4.248, 8.251, 17.484], [2.956, 2.653, 18.802], [1.802, 4.41, 18.164], [9.123, 8.983, 17.011], [3.042, 6.24, 20.884], [5.629, 0.987, 21.986], [4.485, 9.737, 22.411], [6.924, 2.736, 22.356], [4.103, 1.154, 18.116], [7.351, 7.725, 14.699], [9.737, 6.235, 22.409], [1.626, 4.487, 20.401], [5.913, 3.308, 14.056], [8.293, 2.734, 20.885], [8.293, 6.235, 20.884], [4.483, 2.741, 22.412], [8.007, 9.609, 18.739], [5.51, 6.433, 18.805], [2.168, 7.532, 16.132], [9.404, 4.483, 20.6], [8.167, 2.797, 18.813], [3.043, 2.74, 20.884], [6.876, 0.986, 20.4], [9.26, 0.675, 17.284], [5.628, 4.488, 21.987], [9.639, 4.888, 14.252], [6.874, 4.489, 20.401], [7.325, 4.235, 16.66], [1.626, 0.99, 20.399], [9.404, 7.986, 20.597], [6.101, 8.282, 18.389], [5.626, 10.361, 18.251], [0.787, 5.784, 14.3], [7.336, 1.067, 18.184], [5.662, 2.532, 18.162], [4.155, 7.989, 20.597], [9.736, 9.735, 22.411], [5.726, 3.18, 15.981], [0.392, 9.082, 18.079], [0.604, 7.709, 14.792], [2.229, 3.825, 16.268], [0.649, 0.866, 18.423], [4.136, 8.424, 12.232], [0.255, 5.479, 17.619], [9.274, 7.156, 15.475], [5.06, 10.205, 12.443], [4.163, 6.62, 16.188], [8.477, 1.238, 14.084], [1.428, 1.251, 16.412], [10.084, 1.206, 15.329], [-0.106, 9.526, 15.472]]}, "run_times": ["melt and quench of 2 cells with the learned potential PET-MAD, 64 runs (154 atoms): 1,990 to 5,156 s each on 4 vCPUs (AMD EPYC, Intel Xeon).", "r²SCAN relaxation, 127 runs (154 atoms): 94 to 569 s each on 16 vCPUs (AMD EPYC, Intel Xeon).", "HSE06 single point, 4 runs (154 atoms): 332 to 412 s each on 16 vCPUs (AMD EPYC)."]}